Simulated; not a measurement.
{"formula": "GeSiSe3", "space_group": "C2/m", "property": "large polarons", "method": {"name": "r²SCAN+rVV10, by Fröhlich's model and Feynman's solution of it, from the band masses, the Born charges and the vibrations at Γ, with the response to a field in r²SCAN", "program": "dft", "known_error": "In our tests on six simple semiconductors and halides, the electrons' coupling lay within 20% of the value that follows from measurements in five (listed by Devreese, arXiv:cond-mat/0004497) and was half of it in CuCl (whose measured phonon we took from memory), and holes, edges of d or f bands and compounds of Pb, Bi or Po weren't tested."}, "notes": ["Spin–orbit coupling is left out. Where an edge is made of the levels of Se, other than s levels, it can change that carrier's mass severalfold, and the other values change with the mass.", "Masses are in electron masses, at the polar phonons' energy from each band edge, and α is the Fröhlich coupling. The model leaves out short-range forces, which can trap a carrier whatever its α.", "Here k is in the reciprocal vectors of the cell that is given."], "caution": "Some of these results are doubtful; see the notes after them.", "values": {"electron_frohlich_coupling": 0.55, "electron_polaron_binding_meV": 16, "electron_polaron_mass_m_e": 0.41, "hole_frohlich_coupling": 0.899, "hole_polaron_binding_meV": 27, "hole_polaron_mass_m_e": 1.0, "mean_longitudinal_polar_phonon_meV": 30}, "structure": {"cell": {"a": 11.943, "b": 3.627, "c": 11.646, "beta": 91.08}, "sites": [["Ge", "4i", 0.101, 0, 0.1245], ["Si", "4i", 0.3911, 0, 0.296], ["Se", "4i", 0.1478, 0, 0.5868], ["Se", "4i", 0.312, 0, 0.1205], ["Se", "4i", 0.4155, 0, 0.7193]], "relaxed_in": "r²SCAN+rVV10", "starting_structure": "a calculated one from the Alexandria database"}, "ground_state": {"method": "r²SCAN+rVV10", "program": "dft", "energy_above_hull_meV_per_atom": 63, "magnetic_order": "none"}, "notes_on_the_results": {"notes": ["ε∞ is 7.35 and ε₀ is 10.2, and 1/ε∞ − 1/ε₀, as a mean over directions, is 0.0372. The longitudinal polar modes that screen most lie between 11 and 51 meV. One mean stands for them only roughly.", "Electrons, at the zone-boundary point k = (1, 0, −0.5): the conductivity mass is 0.36, and α uses ⟨√m⟩² = 0.47. Summed over the polar modes, α is 0.55, and with a mean phonon of 29 meV the length √(ħ/2mω) is 16.5 Å. The polaron is bound by 16.2 meV, and its mass is 0.41. With the band's anisotropy, the coupling is taken to add to the polaron's mass as α = 0.77 would in a round band. By direction and band, the masses run from about 0.17 to 3.3 or more, so one mass stands for them only roughly.", "Holes, at the zone-boundary point k = (1, 0, 0): the conductivity mass is 0.79, and α uses ⟨√m⟩² = 1.3. Summed over the polar modes, α is 0.90, and with a mean phonon of 29 meV the length √(ħ/2mω) is 10.1 Å. The polaron is bound by 26.8 meV, and its mass is 1.0. With the band's anisotropy, the coupling is taken to add to the polaron's mass as α = 1.36 would in a round band. By direction and band, the masses run from about 0.32 to 6.2 or more, so one mass stands for them only roughly. At the zone-boundary point k = (1, 0, −0.5) the valence bands are within 0.04 eV of this edge, which a parabola with that conductivity mass wouldn't be, so the holes' values are rough.", "With so narrow a calculated gap, ε∞ and a light band's mass can be far off, and the polarons' values with them.", "The remaining notes are on the crystal's structure and ground state.", "At its size, the gap in r²SCAN+rVV10 is typically 20 to 40% too narrow, by our tests, and can be under half the real one."]}, "run_times": {"this_property": ["r²SCAN+rVV10 finite-difference Γ-point phonons with their ground state (10 atoms, 96 k-points): 1.9 min on 16 vCPUs (AMD EPYC).", "r²SCAN DFPT permittivity and Born charges with their ground state (10 atoms, 96 k-points, 324-point k-mesh for the density and further k-points of its own for the field's response): 94 s on 16 vCPUs (AMD EPYC).", "r²SCAN+rVV10 single point with band energies, 2 runs (10 atoms, 48 k-points, bands at 105 k-points): 7 s each on 16 vCPUs (AMD EPYC).", "Together these used 59 vCPU-minutes."]}}